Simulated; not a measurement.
{"film": "amorphous In–Mg–Zn oxide (In:Mg:Zn = 3:1:2)", "defect": "an oxygen vacancy", "method": "Plane-wave PAW DFT in our DFT code, at the one k-point (¼, ¼, ¼) and at the film's own fixed lattice. r²SCAN found the structures, with the middle of a smooth cutoff at 330 eV in the searches and then at 540 eV. HSE06, DD-PBE0 and HISS are single points at those structures, at 510 eV. DD-PBE0 has 1/ε∞ = 0.265 of exact exchange, by the film's calculated ε∞, and HISS is a double range-separated hybrid. An even number of electrons was relaxed without spin, and then tested for a lower magnetic state in r²SCAN, but in the hybrids only at saddles with a narrow gap. \"HSE06, relaxed\" is no single point, but has each structure converged again in HSE06. At each charge DFT relaxed starting structures about the site, and for a full shell that stayed there a learned potential proposed more. The lowest form at the site was taken, which needn't be the lowest in the cell. Where hops were searched, it then settled, step by step, into any lower minimum that it reaches with its electrons kept, either over less than 0.2 eV or, if that minimum is no hop away, by a way no higher than its lowest hop. Values are for the settled form unless they say otherwise. A vacancy lies at that O site of the perfect film which is left over when all O are matched to those by the least movement, so it can move while trapped electrons stay on some of the same metals. An ionised one often settles at another site, and its main level then includes that move. Annealing, which wasn't done, would let an ionised one find lower sites and the glass close up further about it, and so raise its levels. Where no other start held two electrons, some moved metals or an O by 1 to 3 Å to make room for them, and how fast such a form arises is unknown. A formation energy has the Fermi level at the conduction edge, counts O from ½O₂ and H from ½H₂ at rest, and has Kumagai and Oba's correction for a charge's images. A level (q/q′) is the Fermi level at which those charges tie. Levels are counted from the same method's conduction edge in the perfect cell, with its atoms at rest, so a negative one is in the gap and a positive one in the band. A hop moves an O or H by over 1.5 Å to another site, or changes what an H is bonded to. It keeps any trapped electrons at every minimum and saddle on its way, and in r²SCAN has a barrier back of at least 0.15 eV. Its barrier is r²SCAN's highest saddle over the start, with no zero-point energy or correction for images. Where it has several, those within 0.1 eV of that one were tested too, and some lower ones, as where its prefactor is large. Its rate adds the waiting time over any of them that lengthens the wait by a quarter or more in some method. An untested one may still be the slowest. A rate is along that one way, and counts no time in any minimum but the start. A hop's end may fall further. A single hop may be undone, so these aren't the activation energies of diffusion. Rates are from harmonic transition-state theory with quantum modes and no thermal expansion, times Skodje and Truhlar's tunnelling factor for a parabolic barrier. A prefactor is one saddle's rate divided by exp(−barrier/kT), so it includes the zero-point energy, which the barrier leaves out. Every method's rate has r²SCAN's prefactor, in which any other mode within 15 cm⁻¹ of zero counts as 15. A site that has no such form, as one that traps nothing, has no value. A hop is a site's lowest of its sort in r²SCAN, even where the defect would sooner ionise. A site has no value where none of that sort was converged, and may have none where its search suggests a lower one, so those that have one needn't be typical. Nor has it one in a method in which the hop is shallow, with a filled level at its start or a counted saddle over the conduction edge or within 0.3 eV of it. Two sites of a cell that give the same values, as where they lead to one form, count once. Each quantity is over the sites that have it in all the methods shown, and a method that lacks over a fifth of its sites isn't shown. Sites are grouped by the metals about the vacant site, the hydroxyl's O or the hydride, and for a level about the O that was taken out.", "film's_making": "The film is modelled by 6 cubic and periodic cells of 162 atoms, with no surface and no hydrogen of their own. They're fully oxidised (In at +3, Mg at +2, Zn at +2), so no cation dopes them, and they have no carriers. A learned potential cooled each from a melt, at 30 K/ps from 1,900 to 700 K, at no pressure. Its cations began mixed at random, and cells so small can't show whether they would separate. 1 more of this film's cells was dropped for beginning to crystallise. r²SCAN relaxed the cells to zero pressure, though a cube keeps a shear stress, mostly of 1 to 2 GPa, and aged them: it put a vacancy (neutral, and +2) or a proton at each O, or a hydride beside each metal atom, relaxed, undid that and relaxed again, and kept forms that were over 0.04 eV lower with no O–O or metal–metal bond. A wider search can still find lower ones. A sputtered or ALD film isn't made so, and its structure may differ.", "known_errors": {"levels": "A random sample of defects was repeated, across some tens of amorphous oxides of In or Sn with various other cations. At the same structures, 34 r²SCAN levels differed in VASP by 0.03 eV, and 70 formation energies by 0.05 (root mean squares; 2 and 4% of the gap). From each method's conduction edge, 136 levels lay on average 0.53 eV higher in r²SCAN than in the RPA with G₀W₀'s edge, and 0.38 higher in HSE06 (20 and 14% of G₀W₀'s gap). DD-PBE0's and HISS's differed from the RPA's by 2 and 4% of it (root mean squares), though their gaps are 19 and 23% wider. None of those was a one-electron level, or that of a hydroxyl's own search. The following tests are of the same methods in amorphous In–Ga–Zn oxides, and not in this film. At 34 sites r²SCAN's search was repeated with twice the effort and another seed. Of their 60 forms, 49 kept their energy within 0.05 eV. Seven came out lower, by up to 0.4 eV (about 30% of r²SCAN's gap), and four higher, by up to 0.75. Forms in five compositions were relaxed again in cells eight times as large, in r²SCAN at the lower cutoff and with no new search. Some bare vacancies then gave their electrons to the band, and fell by 0.4 to 1.5 eV (30% of r²SCAN's gap or more), so the small cell can hold forms that a film wouldn't. They were all three neutral ones whose filled level lay within 0.3 eV of the conduction edge, three of 13 from there to 0.7, and seven of nine at +1 within 0.6, but none of 13 deeper forms. With electrons kept at the defect, 39 levels moved by 0.05 eV (root mean square; 4% of that gap), and 81 formation energies by 0.06, but 20 others, in which more than five atoms move over 0.5 Å, by 0.18 (15%). Where the ionised vacancy barely stays at its site, how far it settles depends on the search. ", "hops": "A random sample of defects was repeated, across some tens of amorphous oxides of In or Sn with various other cations. At the same structures, 55 r²SCAN barriers differed in VASP by 0.04 eV (root mean square; 5% of their mean). Against the RPA at the same structures, 227 barriers differed by 14% of their mean in r²SCAN, 8% in HSE06, 7% in DD-PBE0 and 18% in HISS (root mean squares). On average r²SCAN's were 7% lower, and HISS's 7% higher. The following tests are of the same methods in amorphous In–Ga–Zn oxides, and not in this film. At 34 sites r²SCAN's search was repeated with twice the effort and another seed. Of their 50 lowest barriers, 37 stayed within 0.05 eV. The rest moved by a median of 24%, and three several-fold, mostly as the defect began in another form. At the full cutoff and with opposite finite differences, 12 hops' r²SCAN prefactors moved by 0.08 of a decade (root mean square; 20%), but the harmonic approximation itself wasn't tested. Converged again in cells eight times as large, in r²SCAN at the lower cutoff, 61 barriers moved by 0.10 eV (root mean square; 12% of their mean), and most where the defect rearranges the film widely. Nine more had saddles whose filled level lay over r²SCAN's conduction edge or within 0.3 eV of it, and at least four of those ionised. Even with their electrons kept at the defect, the nine fell by 25% on average (17% in HSE06 at those structures), and two by over 75%. "}, "lab_check": {"levels": "Nothing that this method gives for defects in this film has been checked against measurements. Against six measured amorphous oxides with Sn or Mg, HSE06's gaps were on average 31% too narrow, and HISS's and DD-PBE0's 12 and 15% off (root mean squares). What follows is of the same method in oxides of In, Ga and Zn alone. We found no measured thermodynamic level or formation energy of this defect in an amorphous film, so those and their trends with composition are unchecked. In crystalline ZnO, each method makes the vacancy deep, with no stable +1 charge, as is observed. Its filled level's depth there was 32% (1.0 eV) less than its absorption peak's energy in HSE06, which misses our bar of 0.8 eV, and 9 to 11% less in DD-PBE0 and HISS. With no bar set, 53 neutral vacancies' filled levels in amorphous InGaZnO₄ were compared with the mean optical depths of states in two sorts of transistor, which were put down to vacancies only by comparison with DFT. On average HSE06's were 17 and 31% too shallow, DD-PBE0's 36 and 13% too deep, and HISS's within 15%. HSE06's gap of amorphous InGaZnO₄ is 21% under measured ones, and DD-PBE0's and HISS's are 8 to 9% over.", "hops": "Nothing that this method gives for defects in this film has been checked against measurements. Against six measured amorphous oxides with Sn or Mg, HSE06's gaps were on average 31% too narrow, and HISS's and DD-PBE0's 12 and 15% off (root mean squares). What follows is of the same method in oxides of In, Ga and Zn alone. We found no measured barrier or rate that is known to be this defect's, so these values are unchecked. Models of films' anneals and transistors' drift that were built on like calculations have missed their tests against measurements."}, "density_g/cm³": 5.93, "sites": "12 in 6 cells, each chosen at random, apart from its cell's others", "of_which_are_in_a_lower_form_of_their_cell,_to_which_the_defect_led,_and_needn't_be_typical": 2, "the level (+2/0) from the conduction edge, in eV": {"sites": 11, "note": "It leaves out the 1 at which r²SCAN traps nothing, and so is probably too deep for the film as a whole. At 2 of those 11 sites it rests on a form that is shallow in r²SCAN, with a filled level over the conduction edge or within 0.3 eV of it, and half or more of such forms ionised in a larger cell of an In–Ga–Zn oxide."}, "the level (+2/0) from the conduction edge once each charge has made the most downhill of its lowest few hops, if any, in eV": {"sites": 10, "note": "It leaves out the 1 at which r²SCAN traps nothing, and so is probably too deep for the film as a whole. At 2 of those 10 sites it rests on a form that is shallow in r²SCAN, with a filled level over the conduction edge or within 0.3 eV of it, and half or more of such forms ionised in a larger cell of an In–Ga–Zn oxide."}, "the level (+2/0) from the conduction edge with both charges at the chosen site, before any settling elsewhere, in eV": {"sites": 9, "note": "It leaves out the 1 at which r²SCAN traps nothing, and so is probably too deep for the film as a whole. At 2 of those 9 sites it rests on a form that is shallow in r²SCAN, with a filled level over the conduction edge or within 0.3 eV of it, and half or more of such forms ionised in a larger cell of an In–Ga–Zn oxide."}, "the trapped electrons' Kohn–Sham level, where it's the highest filled one, at charge 0, from the conduction edge, in eV": {"sites": 11, "note": "It leaves out any site whose level is buried in the valence band in one of these methods, and so may be too shallow. At 2 of those 11 sites it rests on a form that is shallow in r²SCAN, with a filled level over the conduction edge or within 0.3 eV of it, and half or more of such forms ionised in a larger cell of an In–Ga–Zn oxide."}, "the barrier of the lowest hop found at charge +2 (the vacancy moves), in eV": {"sites": 10}, "log10 of the rate per second of the lowest hop found at charge +2 (the vacancy moves), at 100 °C": {"sites": 10}, "log10 of the rate per second of the lowest hop found at charge +2 (the vacancy moves), at 250 °C": {"sites": 10}, "log10 of the rate per second of the lowest hop found at charge +2 (the vacancy moves), at 400 °C": {"sites": 10}, "the barrier of the lowest hop found at charge 0 (the vacancy moves), in eV": {"sites": 5, "note": "In r²SCAN the defect would probably ionise first at 5 of them, and the hop is shallow at 4 of them, where a larger cell would probably lower its barrier."}, "log10 of the rate per second of the lowest hop found at charge 0 (the vacancy moves), at 100 °C": {"sites": 5}, "log10 of the rate per second of the lowest hop found at charge 0 (the vacancy moves), at 250 °C": {"sites": 5}, "log10 of the rate per second of the lowest hop found at charge 0 (the vacancy moves), at 400 °C": {"sites": 5}}